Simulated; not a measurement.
{"formula": "GaO", "space_group": "Imm2", "property": "surface energy and band edges", "of": {"face": "(0 1 0)", "termination": "half a plane of O, with Ga at 0.82 Å beneath it as cut"}, "method": {"name": "r²SCAN on a slab, with HSE06 for the band edges that are marked so", "program": "dft", "known_error": "In our tests on ten faces, ionisation energies were on average 0.4 eV off in HSE06 and 0.8 in r²SCAN, and up to 1.1 and 1.7 too low (MgO), and seven faces' affinities 0.3 and 0.4 eV off on average, and up to 0.9 and 1.2; the surface energy is untested."}, "notes": ["The cut leaves half of one plane on each side, and a face that ends in a whole plane can have very different values.", "The cut breaks 13.3 Ga–O (1.90 Å) bonds per nm², for the two new faces together.", "The slab is bare and stoichiometric. A learned potential (PET-OMat) chose its cut and starting positions, from which r²SCAN relaxed it, with its middle held. A reconstruction may have been missed.", "The remaining notes are on the crystal's structure and ground state.", "The crystal lies 37 meV per atom above another structure of this formula, one from our own calculations in space group Pbca.", "The gap in r²SCAN is typically 20 to 30% too narrow, by our tests."], "caution": "Some of these results are doubtful; see the notes after them.", "structure": {"cell": {"a": 3.082, "b": 8.15, "c": 4.87}, "sites": [["Ga", "4d", 0, 0.1488, 0], ["O", "4d", 0, 0.2507, 0.3504]], "relaxed_in": "r²SCAN", "starting_structure": "a calculated one from the Alexandria database", "slab": {"atoms": 24, "thickness_A": 24.4, "surface_cell": {"a": 3.08, "b": 4.87, "gamma": 90.0}}}, "values": {"surface_energy_J_per_m2": 1.34, "ionisation_energy_eV": 7.11, "electron_affinity_eV": 5.01, "ionisation_energy_hse06_eV": 7.67, "electron_affinity_hse06_eV": 4.85, "gap_at_face_eV": 2.09, "tensile_surface_stress_averaged_over_directions_N_per_m": 1.0, "outer_atoms_move_out_from_slab_middle_A": {"O": -0.11}}, "ground_state": {"method": "r²SCAN", "program": "dft", "energy_above_hull_meV_per_atom": 37, "magnetic_order": "none"}, "notes_on_the_results": {"notes": ["Relaxing moves O atoms by up to 1.8 Å, so the values are of a face that has rearranged, and may no longer end as it was cut.", "The surface stress isn't converged with thickness: a thinner slab gives 0.2 N/m.", "Another cut of this face gives 1.32 J/m²."]}, "run_times": {"this_property": ["The learned potential PET-OMat, first guess at the structure, which DFT may not use (4 atoms): 11 s on 4 vCPUs (AMD EPYC).", "The learned potential PET-OMat, screening and relaxations of candidate slabs, 4 runs (at most 128 atoms): from 25 s (1 face) to 3.1 min (13 faces) on 16 vCPUs (AMD EPYC), summing to 5.3 min.", "r²SCAN relaxation in a fixed cell, 2 runs (cell with vacuum): 26 s (20 atoms, 16 k-points, 5 steps) and 95 s (48 atoms, 6 k-points, 6 steps) on 4 vCPUs (Intel Xeon).", "r²SCAN single point, 3 runs: from 7 s (4 atoms, 225 k-points) to 31 s (20 atoms, 25 k-points, cell with vacuum) on 4 vCPUs, summing to 63 s.", "r²SCAN single point (48 atoms, 20 k-points, cell with vacuum): 50 s on 16 vCPUs (Intel Xeon).", "r²SCAN relaxation in a fixed cell, 4 runs (cell with vacuum): from 16 s (28 atoms, 16 k-points, 5 steps) to 63 s (72 atoms, 12 k-points, 5 steps) on 16 vCPUs (AMD EPYC), summing to 2.4 min.", "r²SCAN relaxation in a fixed cell, 2 runs (cell with vacuum): 20 s (16 atoms, 24 k-points, 4 steps) and 1.8 min (32 atoms, 12 k-points, 12 steps) on 4 vCPUs (Intel Xeon 6975P-C).", "r²SCAN single point, 14 runs: from 8 s (8 atoms, 120 k-points) to 57 s (4 atoms, 3,168 k-points) on 4 vCPUs, summing to 5.1 min.", "r²SCAN single point, 10 runs: from 18 s (24 atoms, 49 k-points, cell with vacuum) to 2.2 min (48 atoms, 99 k-points, cell with vacuum) on 16 vCPUs (AMD EPYC), summing to 9.1 min.", "r²SCAN single point with band energies, 4 runs (cell with vacuum): from 21 s (24 atoms, 35 k-points, bands at 37 k-points) to 89 s (72 atoms, 20 k-points, bands at 16 k-points) on 16 vCPUs (AMD EPYC), summing to 3.0 min.", "r²SCAN single point with band energies (4 atoms, 135 k-points, bands at 1 k-point): 6 s on 4 vCPUs (AMD EPYC).", "HSE06 single point with band energies (4 atoms, 135 k-points, bands at 2 k-points): 9 s on 16 vCPUs (AMD EPYC).", "HSE06 single point, 4 runs (cell with vacuum): from 17 s (16 atoms, 12 k-points) to 99 s (48 atoms, 6 k-points) on 16 vCPUs (AMD EPYC), summing to 2.9 min.", "Together these used 7.0 vCPU-hours.", "These runs were for 6 cuts of its faces together."]}}